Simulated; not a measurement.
{"formula": "Rb2AuHCl6", "space_group": "I4/mmm", "property": "effective masses", "method": {"name": "r²SCAN+rVV10 without spin–orbit coupling or phonons, as the bare bands' conductivity masses, averaged over each edge's carriers at 300 K", "program": "The DFT code and BoltzTraP2 26.3.1", "known_error": "We have no test on the edges of a gap that may lie between d levels, whose masses depend strongly on the functional."}, "notes": ["A carrier's mass is the harmonic mean over directions.", "The distance to the next band is the least at one k-point, among the states within 0.1 eV of the edge.", "Spin–orbit coupling on its heavy atoms can change the masses markedly.", "Values are capped at 50 mₑ. A heavier mass is only rough, and the interpolation's noise can make it far too light.", "Coordinates of k are in the reciprocal axes of the conventional cell.", "The remaining notes are on the crystal's structure and ground state.", "In our tests on compounds of Rh, Ir, Pd, Pt or Au with oxygen or a halogen, the gap in r²SCAN+rVV10 was typically 30 to 50% narrower than HSE06's, which may itself be too wide."], "structure": {"cell": {"a": 7.421, "c": 9.385}, "sites": [["Rb", "4d", 0, 0.5, 0.25], ["Au", "2a", 0, 0, 0], ["H", "2b", 0, 0, 0.5], ["Cl", "4e", 0, 0, 0.3334], ["Cl", "8h", 0.2192, 0.2192, 0]], "relaxed_in": "r²SCAN+rVV10", "starting_structure": "a calculated one from the Alexandria database"}, "values": {"electron_mass_mₑ": 1.7, "electron_masses_by_direction_mₑ": {"in the ab plane": 1.1, "along c": "over 50"}, "electron_density_of_states_mass_mₑ": 4.2, "effective_density_of_conduction_states_at_300_K_per_cm3": 2.2e+20, "conduction_bottom_at": "zone-boundary point k = (0.5, 0.5, 0.5)", "distance_to_the_next_conduction_band_eV": 4.11, "hole_mass_mₑ": 1.0, "hole_masses_by_direction_mₑ": {"in the ab plane": 11, "along c": 0.37}, "hole_density_of_states_mass_mₑ": 6.1, "effective_density_of_valence_states_at_300_K_per_cm3": 3.7e+20, "valence_top_at": "zone-boundary point k = (0.5, 0, 0.5)", "distance_to_the_next_valence_band_eV": 0.11}, "ground_state": {"method": "r²SCAN+rVV10", "program": "dft", "energy_above_hull_meV_per_atom": 6, "magnetic_order": "none"}, "notes_on_the_results": {"notes": ["Electrons, whose edge lies at the zone-boundary point k = (0.5, 0.5, 0.5): 1.12 mₑ in the ab plane and 1600 along c, with a harmonic mean of 1.68. Their density-of-states mass, with all bands and valleys, is 4.24 mₑ. At the edge's own wavevector, the next band lies 4.60 eV higher. Among the states within 0.1 eV of the edge, that vertical distance falls to about 4.11 eV."]}, "run_times": {"this_property": ["r²SCAN+rVV10 single point with band energies (10 atoms, 45 k-points, bands at 27 k-points): 17 s on 4 vCPUs (Intel Xeon).", "r²SCAN+rVV10 single point with band energies, 5 runs (10 atoms, 45 k-points): from 13 s (bands at 159 k-points) to 20 s (bands at 320 k-points) on 16 vCPUs (Intel Xeon), summing to 81 s.", "BoltzTraP2, band interpolation and Boltzmann transport (10 atoms, 4 bands, 674 irreducible k-points): 11 s on 4 vCPUs (AMD EPYC).", "Together these used 23 vCPU-minutes."]}}